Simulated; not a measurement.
{"what": "the O 1s XPS line at a defect", "defect": "interstitial H", "place": "0.6 Å into the amorphous InGaZnO₄ from interface 1, amorphous InGaZnO₄ under amorphous SiO₂", "stack": "amorphous SiO₂ on amorphous InGaZnO₄ (model 2)", "series": ["XPS lines: interstitial H in a stack of amorphous SiO₂ on amorphous InGaZnO₄ (model 2), by its depth at interface 1, amorphous InGaZnO₄ under amorphous SiO₂"], "model": "The clean cell has 245 atoms and is 11.0 × 11.0 Å in the plane. It repeats 14 Å of amorphous InGaZnO₄ and 13 Å of amorphous SiO₂, with no vacuum. The periodic stack has 14 Å of amorphous InGaZnO₄ and 13 Å of amorphous SiO₂, with two abrupt interfaces and no hydrogen. Both glasses were melted and quenched together, with walls to keep their cations from mixing, on the learned potential NEP89, and then annealed on the learned potential PET-MAD, while a restraint kept the layers from polarising along the normal. This one was chosen from 8 that r²SCAN relaxed, by their energies, gaps, built-in fields and odd coordinations. r²SCAN aged it by keeping whichever of 280 local disturbances lowered it, and relaxed its atoms and its period at a fixed area. It is one model of many possible local structures.", "method": "XPS binding energies by ΔSCF in VASP 6.6.1, with plane waves to 420 eV and PAW potentials, in the screened hybrid HSE06, the meta-GGA r²SCAN and the GGA PBEsol, each self-consistent. A binding energy is the total energy with one core electron taken from one atom, less the ground state's, with the atoms held. The valence electrons relax about the hole. The hole is spherical and has no spin, and the other core electrons are frozen, so there are no multiplets, spin–orbit splittings, satellites or widths. The structures were relaxed beforehand in our DFT code's HSE06. The runs have the one k-point (¼, ¼, ¼). The electron leaves the cell, and the hole's periodic images are removed by this study's own solution of Komsa and Pasquarello's model, with the layers' calculated optical permittivities. That leaves a lone hole at its nearest interface, with the thick layer on each side going on for ever, and with any layer of under 8.5 Å between them as it is. No layer has free carriers. The defect has the lowest form that a search found near its site, from starts that were built by rule or proposed by learned potentials. It's named as it was built, and its bonds show what it became. Only a few of the added and near atoms have a hole. Most near ones were picked for a bond to an added atom or for the largest change of their potential in our DFT code, so they aren't typical. Each charge has the spin that a search for lower electronic states found in our DFT code, and keeps it with the hole. Of the charges that stayed at the defect, those given are up to three that HSE06 has lowest as the Fermi level crosses the upper half of the gap of amorphous InGaZnO₄, with the one at its top, and the neutral one of a bare O vacancy. None under −4 was tried, and those over +4 only for some impurities and added protons. The defect's own images are removed by that model too, with static permittivities, and its cell is lined up with the clean stack at the far atoms. The PAW files are Ga_d, H, In_d, O, Si_GW and Zn. VASP's warning from BRMIX comes once, as a charged cell's run starts from neutral atoms' densities, and is harmless there. Where mixing didn't settle, a run went on by direct minimisation, and any error from FEXCP is that first try's.", "known_errors": "Against measurements, this study's HSE06 values (r²SCAN's at metals) were off on average by 0.32 eV (28.4%) in 55 shifts of atoms at interfaces or defects (with the right sign in 50 of the 51 of 0.3 eV or more), 0.33 eV (12.1%) in 16 shifts between layers (with the right sign in 16 of the 16 of 0.3 eV or more) and 0.42 eV (42% of a typical shift of 1 eV) in 38 lines counted from another element's or from a metal's Fermi level. Our marks are 25% with nine right signs in ten for each of the first two groups, and 0.5 eV for the third. By those, the first misses. Without GeO₂'s values, whose miss led us to change Ge's PAW file, the first group was 0.29 eV (26.6%) off, and the first misses. 49 more measured values have no calculated one. A measured peak's assignment to a bonding is itself often inferred, and some were measured on another shell, as Ga's and Ge's 3d. Of the shifts in the first two groups, O's 12 were 0.50 eV (32.1%) off. As a test of the frozen core, HSE06's shifts between gas molecules were set against all-electron ΔSCF in PySCF: O 1s was, on average over 15 shifts, 0.02 eV (1%) off. In r²SCAN, a cell of twice the area moved six shifts in three clean stacks by up to 0.04 eV (4% of a shift of 1 eV), and a 4 × 4 mesh of k-points by up to 0.01. A shift between two layers includes this model's interface dipole. Its error can only be judged from the band offsets, which have the functional's own error too. In our DFT code's HSE06 its barrier for holes from amorphous InGaZnO₄ into amorphous SiO₂, as a mean over its interfaces, is 0.48 eV (30%) under one laboratory's measurement. Over this study's defects the size checks average 0.02, 0.03 and 0.07 eV at charges 0, ±1 and ±2 (about 9, 3 and 6% of the initial-state changes), though far-reaching forms have none. At ±3 and ±4, where few have one, the correction for the defect's images averages 0.4 eV (25%). No higher charge has one, so those are the least sure. ", "notes": ["With the defect in charge +1, O120 lies 1.6 Å from its own site in the clean stack."], "conventions": "A shift is positive where the binding energy is higher, and counts from a layer's mean line in the clean stack: O 1s from that of the amorphous InGaZnO₄. A mean line is that of the layer's regular inner atoms, with their mean initial state and the mean screening of up to three of them. A shift's initial-state part is that of the core's Kohn–Sham level in the ground state, and its final-state part is the rest, which comes from how the hole is screened. Each binding energy is calculated as a difference from the same line in a gas, and put on an absolute scale by the measured O 1s at 539.9 eV in H₂O (as given in Huang, J. Chem. Theory Comput., 20, 7990, 2024). A shift uses no measured value. The valence edge of amorphous InGaZnO₄ is its bulk's, at the layer's middle in the clean stack, in each functional's own bands, and a crystal's includes spin–orbit coupling. Its distance from this cell's last filled level is our DFT code's, with r²SCAN's for PBEsol. A measurement from the Fermi level is higher by that level's height over the edge. An IAO charge is an atom's charge in our DFT code's intrinsic atomic orbitals, in HSE06, without the hole. Atoms keep their numbers in the clean stack. A depth counts from the plane that divides two layers, which an interface's own atoms can lie on either side of. Interface 1 is amorphous InGaZnO₄ under amorphous SiO₂. Interface 2 is amorphous InGaZnO₄ over amorphous SiO₂. Added atoms follow the last. A change is an atom's binding energy with the defect, less its own in the clean stack. Places in Å count from the defect's centre, with z across the layers. A size check is what a cell of twice the area, relaxed again, would add to a line's initial-state part, going by the potential at that atom in our DFT code's HSE06. The values don't include it.", "mean_lines_of_the_clean_stack": [{"line": "O 1s", "layer": "amorphous InGaZnO₄", "inner_atoms": 46, "of_which_a_hole_counts_in_the_mean": 3, "shift_eV": "the zero", "O 1s binding energy from the valence edge of amorphous InGaZnO₄, eV": {"HSE06": 527.93, "r²SCAN": 528.75, "PBEsol": 529.07}, "standard_deviation_of_their_initial_state_shifts_in_PBEsol_eV": 0.33, "slope_of_the_layer's_initial_state_shifts_along_z_in_PBEsol_eV_per_nm": -0.07, "part of the line that is screening by the other layers, in the continuum model, eV": 0.04}, {"line": "O 1s", "layer": "amorphous SiO₂", "inner_atoms": 34, "of_which_a_hole_counts_in_the_mean": 3, "shift_eV": {"HSE06": 1.82, "r²SCAN": 1.83, "PBEsol": 1.73}, "O 1s binding energy from the valence edge of amorphous InGaZnO₄, eV": {"HSE06": 529.75, "r²SCAN": 530.58, "PBEsol": 530.8}, "standard_deviation_of_their_initial_state_shifts_in_PBEsol_eV": 0.21, "slope_of_the_layer's_initial_state_shifts_along_z_in_PBEsol_eV_per_nm": -0.48, "part of the line that is screening by the other layers, in the continuum model, eV": -0.09}], "the_same_atoms_in_the_clean_stack": [{"atom": "O120", "place": "0.6 Å into the amorphous InGaZnO₄ from interface 1", "bonds_angstrom": {"Ga6": 1.841, "In28": 2.045, "In36": 2.151}, "bond_angles_degrees": [98, 114, 137], "iao_charge": -0.84, "O 1s shift, eV": {"HSE06": 0.06, "r²SCAN": 0.02, "PBEsol": 0.02}, "parts_of_PBEsol's_shift_eV": {"initial_state": -0.23, "final_state": 0.25}}, {"atom": "O134", "place": "1.7 Å into the amorphous SiO₂ from interface 1", "bonds_angstrom": {"Si168": 1.577, "In36": 1.997}, "bond_angles_degrees": [124], "iao_charge": -0.91, "O 1s shift, eV": {"HSE06": 0.3, "r²SCAN": 0.28, "PBEsol": 0.25}, "parts_of_PBEsol's_shift_eV": {"initial_state": -0.77, "final_state": 1.02}}], "with_the_defect": [{"charge": "+1", "net_spin_moment_mu_B": 0, "Fermi levels at which our DFT code's HSE06 has it lowest of the charges that stayed at the defect, in eV over the valence edge of amorphous InGaZnO₄ where that layer comes nearest, in a gap of 2.62 eV": [0.0, 2.62], "place": "0.6 Å into the amorphous InGaZnO₄ from interface 1", "new_bonds_angstrom": {"Ga6–O202": 2.16, "In36–O90": 2.41, "O120–H246": 0.96}, "broken_bonds_angstrom": {"In36–O120": 4.2}, "atoms_with_a_hole": [{"atom": "O120", "which": "bonded to the added H", "place": "0.9 Å into the amorphous InGaZnO₄ from interface 1", "bonds_angstrom": {"H246": 0.962, "Ga6": 2.049, "In28": 2.068}, "bond_angles_degrees": [98, 111, 117], "iao_charge": -0.78, "O 1s shift, eV": {"HSE06": 1.79, "r²SCAN": 1.75, "PBEsol": 1.58}, "parts_of_PBEsol's_shift_eV": {"initial_state": 0.79, "final_state": 0.79}, "change_eV": {"HSE06": 1.73, "r²SCAN": 1.73, "PBEsol": 1.57}, "parts_of_PBEsol's_change_eV": {"initial_state": 1.02, "final_state": 0.55}, "size_check_eV": 0.0}, {"atom": "O134", "which": "2.4 Å from the defect's centre", "place": "0.7 Å into the amorphous SiO₂ from interface 1", "bonds_angstrom": {"Si168": 1.602, "In36": 2.075}, "bond_angles_degrees": [135], "iao_charge": -0.91, "O 1s shift, eV": {"HSE06": 1.32, "r²SCAN": 1.28, "PBEsol": 1.14}, "parts_of_PBEsol's_shift_eV": {"initial_state": 0.29, "final_state": 0.85}, "change_eV": {"HSE06": 1.02, "r²SCAN": 1.0, "PBEsol": 0.9}, "parts_of_PBEsol's_change_eV": {"initial_state": 1.05, "final_state": -0.15}, "size_check_eV": 0.0}], "near_atoms_angstrom": {"H246": [0.0, 0.0, 0.0], "O120": [0.19, 0.89, -0.31], "O218": [0.25, -1.11, 1.73], "O134": [-2.01, 0.21, 1.29], "Si168": [-0.89, -0.19, 2.37], "Ga6": [-0.93, 1.34, -1.96], "O224": [2.39, -1.0, 0.12], "In28": [-0.43, 2.47, 0.88], "O126": [-0.38, -0.26, -2.62], "Si154": [1.69, -1.8, 1.36], "Zn44": [2.7, 0.73, -0.69], "O207": [-0.13, 1.29, 2.72], "O113": [-1.2, 2.95, -1.03], "O106": [2.06, 2.15, -1.79], "In32": [1.34, -1.37, -3.04], "O192": [-1.5, -3.26, 0.42], "In36": [-3.6, -0.77, 0.39]}, "PBEsol's initial-state changes of the near atoms' lines, with no hole, eV": {"O120 1s": 1.02, "O218 1s": 0.61, "O134 1s": 1.05, "Si168 2p": 0.81, "Ga6 2p": 0.6, "O224 1s": 0.45, "In28 3d": 0.17, "O126 1s": 0.17, "Si154 2p": 0.39, "Zn44 2p": 0.21, "O207 1s": 0.36, "O113 1s": 0.22, "O106 1s": -0.04, "In32 3d": 0.17, "O192 1s": 0.13, "In36 3d": 0.77}}], "agreement_of_the_functionals_on_the_changes": {"margin": 0.1, "all methods": {"on_each_atom's_sign": {"agree": 2, "disagree": 0}, "on_each_pair's_order": {"agree": 1, "disagree": 0}}, "r²SCAN against HSE06": {"on_each_atom's_sign": {"agree": 2, "disagree": 0}, "on_each_pair's_order": {"agree": 1, "disagree": 0}, "mean_difference": -0.01, "mean_absolute_difference_as_percent_of_the_mean_size": 0.7, "mean_absolute_difference_in_changes_between_atoms_as_percent_of_their_mean_size": 2.8}, "PBEsol against HSE06": {"on_each_atom's_sign": {"agree": 2, "disagree": 0}, "on_each_pair's_order": {"agree": 1, "disagree": 0}, "mean_difference": -0.14, "mean_absolute_difference_as_percent_of_the_mean_size": 10.2, "mean_absolute_difference_in_changes_between_atoms_as_percent_of_their_mean_size": 5.6}}, "median minutes for one hole on 32 CPUs, with each functional starting from the last one's orbitals": {"PBEsol": 6.0, "r²SCAN": 5.5, "HSE06": 68.3}, "run_times": ["single points of the ground state in VASP, in PBEsol, then r²SCAN, then HSE06, 2 runs (245 to 246 atoms): 4,567 to 5,666 s each on 32 vCPUs (AMD EPYC).", "single points with a core hole in VASP, in PBEsol, then r²SCAN, then HSE06, 10 runs (245 to 246 atoms): 3,062 to 5,783 s each on 32 vCPUs (AMD EPYC, Intel Xeon)."]}